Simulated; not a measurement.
{"formula": "WTe2", "space_group": "Pmn2_1", "property": "Seebeck coefficient against doping and temperature", "of": {"carriers": "electrons"}, "method": {"name": "Boltzmann equation at a constant relaxation time, on HSE06's bands with spin–orbit coupling, as our own script fitted them to its levels and r²SCAN's", "program": "The DFT code and BoltzTraP2 26.3.1", "known_error": "In our tests on five undoped semimetals at 300 K, it had the wrong sign in two, and missed the measured coefficients by 8 to 79 μV/K, while it gave another, Fe₂VAl, a false gap of about 1 eV. Our only test on a doped crystal whose bands overlap by over 0.1 eV in r²SCAN was Cu₃SbSe₄, which is really a semiconductor, and there it missed measured coefficients by up to 370 μV/K."}, "notes": ["BoltzTraP2 interpolated the bands from 438 k-points that symmetry leaves distinct, and misses further points near the edges by about 2 meV.", "Each mass is that of one parabolic band with as many electrons and the same conductivity or Seebeck coefficient. Those are of the electrons alone, and count the undoped crystal's own among them.", "The values without an axis are for grains of all orientations side by side.", "While one sign of carrier conducts, the coefficient depends on how the relaxation time changes with energy, and not on its length. The second set of values has scattering in proportion to the density of states, which in doped crystals missed measurements by more, nearly always falling short, and sometimes had the wrong sign. Among undoped semimetals it had the measured sign in CoSi, NbP, NbAs and TaAs, but on r²SCAN's bands not in Fe₂VAl.", "Doping only moves the Fermi level in the static crystal's bands, which is crude at 10²¹ per cm³. Phonon drag and polarons are left out, and whether the crystal can be so doped or so heated isn't calculated."], "caution": "Some of these results are doubtful; see the notes after them.", "structure": {"cell": {"a": 3.5, "b": 6.278, "c": 14.379}, "sites": [["W", "2a", 0, 0.0565, 0], ["W", "2a", 0, 0.5882, 0.4852], ["Te", "2a", 0, 0.1921, 0.3914], ["Te", "2a", 0, 0.3144, 0.8481], ["Te", "2a", 0, 0.6603, 0.0938], ["Te", "2a", 0, 0.8453, 0.6372]], "relaxed_in": "r²SCAN+rVV10", "starting_structure": "a calculated one from the Materials Project"}, "values": {"net_doping_per_cm3": [1e+18, 1e+19, 1e+20, 1e+21], "seebeck_coefficient_microvolt_per_K": {"300 K": [-7, -14, -58, -21], "600 K": [-30, -36, -79, -46], "900 K": [-41, -44, -74, -68]}, "seebeck_coefficient_with_scattering_by_density_of_states_microvolt_per_K": {"300 K": [-36, -36, -19, 3], "600 K": [-51, -50, -46, 1], "900 K": [-57, -57, -55, -6]}, "seebeck_coefficient_by_axis_microvolt_per_K": {"a": {"300 K": [0, -6, -59, -26], "600 K": [-48, -53, -91, -56], "900 K": [-75, -78, -102, -83]}, "b": {"300 K": [-12, -22, -61, -12], "600 K": [-2, -9, -63, -24], "900 K": [10, 6, -31, -35]}, "c": {"300 K": [-31, -37, -46, -13], "600 K": [-28, -32, -59, -28], "900 K": [-22, -24, -46, -43]}}, "conductivity_over_relaxation_time_1e18_per_ohm_m_s": {"300 K": [5.9, 5.9, 8.6, 53], "600 K": [8.8, 8.9, 11, 50], "900 K": [13, 13, 15, 47]}, "conductivity_over_relaxation_time_by_axis_1e18_per_ohm_m_s": {"a": {"300 K": [11, 11, 14, 110], "600 K": [15, 15, 19, 100], "900 K": [23, 23, 26, 97]}, "b": {"300 K": [5.2, 5.3, 8.8, 44], "600 K": [9.0, 9.1, 11, 40], "900 K": [14, 14, 15, 36]}, "c": {"300 K": [1.7, 1.8, 2.8, 8.8], "600 K": [2.5, 2.5, 3.0, 8.5], "900 K": [3.4, 3.4, 3.7, 8.1]}}, "undoped_seebeck_coefficient_microvolt_per_K": {"300 K": -6, "600 K": -30, "900 K": -40}, "undoped_seebeck_coefficient_with_scattering_by_density_of_states_microvolt_per_K": {"300 K": -36, "600 K": -51, "900 K": -57}, "undoped_seebeck_coefficient_by_axis_microvolt_per_K": {"a": {"300 K": 0, "600 K": -48, "900 K": -75}, "b": {"300 K": -11, "600 K": -1, "900 K": 11}, "c": {"300 K": -30, "600 K": -27, "900 K": -22}}, "undoped_conductivity_over_relaxation_time_1e18_per_ohm_m_s": {"300 K": 5.9, "600 K": 8.8, "900 K": 13}, "undoped_conductivity_over_relaxation_time_by_axis_1e18_per_ohm_m_s": {"a": {"300 K": 11, "600 K": 15, "900 K": 23}, "b": {"300 K": 5.2, "600 K": 9.0, "900 K": 14}, "c": {"300 K": 1.7, "600 K": 2.5, "900 K": 3.4}}, "undoped_carriers_of_each_sign_per_cm3": {"300 K": 3.2e+19, "600 K": 7.1e+19, "900 K": 1.3e+20}, "fermi_level_above_the_conduction_band_bottom_eV": {"300 K": [0.05, 0.06, 0.13, 0.43], "600 K": [0.07, 0.08, 0.12, 0.41], "900 K": [0.09, 0.09, 0.13, 0.39]}, "conductivity_mass_in_electron_masses": {"300 K": [0.28, 0.28, 0.35, 0.53], "600 K": [0.36, 0.36, 0.39, 0.56], "900 K": [0.42, 0.42, 0.44, 0.6]}, "seebeck_mass_in_electron_masses": {"300 K": [0.47, 0.47, 0.56, 0.7], "600 K": [0.6, 0.61, 0.66, 0.77], "900 K": [0.7, 0.71, 0.73, 0.8]}, "highest_power_factor_over_relaxation_time_1e10_W_per_m_K2_s": {"300 K": 5.6, "600 K": 16, "900 K": 25}, "doping_at_that_power_factor_per_cm3": {"300 K": 3e+20, "600 K": 4e+20, "900 K": 6e+20}, "seebeck_coefficient_at_that_power_factor_microvolt_per_K": {"300 K": -53, "600 K": -81, "900 K": -89}, "overlap_of_these_bands_eV": 0.11}, "ground_state": {"method": "r²SCAN+rVV10", "program": "dft", "energy_above_hull_meV_per_atom": 0, "magnetic_order": "none"}, "notes_on_the_results": {"notes": ["The bands are r²SCAN's, corrected by a fit to HSE06's own levels at 62 k-points. Near the edges the fit misses a point that is left out of it by about 18 meV, on average.", "The bands have an overlap of 0.11 eV, against an overlap of 0.12 eV in r²SCAN with spin–orbit coupling. A narrow gap or an overlap can change much with the method, and these results with it. HSE06 was made self-consistent on a thin k-mesh, which can widen a narrow gap by about 0.05 eV.", "Within 0.3 eV of their bottom, the conduction bands have minima at a point near k = (0.19, 0, 0) (2 valleys) and at a point near k = (0.17, 0, 0.5) (2 valleys, 0.18 eV higher). Here k is in the reciprocal axes of the conventional cell. Near the valence band's top the fit misses one of HSE06's own levels by 48 meV. Valleys with a barrier of under 15 meV between them count as one.", "If the real crystal has a gap, even HSE06 may leave it too narrow or closed, since the structure was relaxed without one, which can move the bonds that set it.", "The undoped crystal's own electrons and holes change the coefficient by 10 μV/K or more up to 10²⁰ per cm³ at 300 K, up to 10²⁰ at 600 K and up to 10²⁰ at 900 K, and the second set's often at heavier doping and lower temperature too. Those values hang on the overlap, and on giving electrons and holes the same relaxation time.", "The undoped values hang on the overlap, and the coefficient above all on the assumption that electrons and holes have the same relaxation time.", "The highest power factor is sought among the dopings of 10¹⁷ to 10²¹ per cm³ that give the coefficient the carriers' own sign, and leave the Fermi level within 0.5 eV of the overlap. At 300, 600 and 900 K its coefficient is under 100 μV/K in size, so the carriers' own conduction of heat would leave a poor thermoelectric.", "The remaining notes are on the crystal's structure and ground state.", "The ground state's bands, in r²SCAN+rVV10, touch or overlap only slightly, and that functional can close a real gap."]}, "run_times": {"this_property": ["r²SCAN single point (12 atoms, 30 k-points): 22 s on 4 vCPUs (AMD EPYC).", "r²SCAN single point (12 atoms, 294 k-points): 40 s on 16 vCPUs (AMD EPYC).", "r²SCAN single point with band energies, 2 runs (12 atoms, 144 k-points): 45 s (bands at 158 k-points) and 66 s (bands at 436 k-points) on 16 vCPUs (AMD EPYC).", "r²SCAN single point with band energies, 2 runs (12 atoms, 144 k-points): 85 s (bands at 14 k-points) and 92 s (bands at 20 k-points) on 4 vCPUs.", "r²SCAN+SOC single point with band energies, 13 runs (12 atoms, 160 k-points): from 72 s (bands at 8 k-points) to 5.9 min (bands at 49 k-points) on 16 vCPUs, summing to 38 min.", "Gaussian-process model of a hybrid's correction to the bands, 5 runs: 4 to 5 s each on 4 vCPUs (Intel Xeon), summing to 22 s.", "HSE06+SOC single point with band energies, 8 runs (12 atoms, 18 k-points, light settings): from 3.4 min to 8.8 min (both of those: bands at 6 k-points) on 32 vCPUs, summing to 49 min.", "BoltzTraP2, band interpolation and Boltzmann transport (12 atoms, 24 bands, 438 irreducible k-points): 13 s on 4 vCPUs (Intel Xeon).", "BoltzTraP2, band interpolation and search for valleys (12 atoms, 24 bands, 438 irreducible k-points): 10 s on 4 vCPUs (Intel Xeon).", "Together these used 37 vCPU-hours."]}}